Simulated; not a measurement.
{"formula": "Pa4VO10", "space_group": "R-3m", "property": "plasma frequency and Fermi velocity", "method": {"name": "r²SCAN", "program": "The DFT code and BoltzTraP2 26.3.1", "known_error": "In our tests on 28 metals, its plasma frequencies missed the measured ones by 13% in the median and were mostly too high, most of all in the magnets Fe and FeSn, at 1.7 and 2.6 times the measured."}, "notes": ["BoltzTraP2 interpolated the bands from 3542 irreducible k-points. The sums over the Fermi surface are at 300 K, without spin–orbit coupling, averaged over magnetic domains. The plasma frequency is Drude's, unscreened. All electrons are taken to have one mean free path λ, which isn't calculated. Correlations that make electrons heavier are left out.", "In reality an actinide's 5f bands are much changed by spin–orbit coupling and by correlation, which are left out, so these figures are only a rough guide wherever those bands reach the Fermi level.", "These are the figures of the magnetic order that is given, and can change much with that order.", "The remaining notes are on the crystal's structure and ground state.", "Few compounds of Pa have been made, so a missing competing phase is likelier than usual.", "r²SCAN puts the filled 5f levels of protactinium too high and the empty ones too low, which can close a gap, and then makes its magnetic order unreliable.", "Without a U, r²SCAN can turn an insulating oxide or halide with moments into a metal.", "r²SCAN can give a metal moments that are too large, or that the real one lacks, and can choose the wrong order."], "caution": "The crystal's structure or ground state is in some doubt; see the notes after the results.", "values": {"plasma_frequency_eV": 1.63, "rms_fermi_velocity_1e5_m_per_s": 1.48, "resistivity_times_mean_free_path_1e-16_ohm_m2": 29.4, "lowest_plasma_frequency_eV": 0.59, "highest_plasma_frequency_eV": 1.96, "resistivity_times_mean_free_path_along_best_axis_1e-16_ohm_m2": 20.8, "resistivity_times_mean_free_path_along_worst_axis_1e-16_ohm_m2": 179, "spin_polarisation_of_current_percent": 2}, "structure": {"cell": {"a": 3.833, "c": 44.876}, "sites": [["Pa", "6c", 0, 0, 0.2018], ["Pa", "6c", 0, 0, 0.3941], ["V", "3a", 0, 0, 0], ["O", "6c", 0, 0, 0.046], ["O", "6c", 0, 0, 0.1492], ["O", "6c", 0, 0, 0.2545], ["O", "6c", 0, 0, 0.3473], ["O", "6c", 0, 0, 0.4477]], "relaxed_in": "r²SCAN", "starting_structure": "a calculated one from the Alexandria database"}, "ground_state": {"method": "r²SCAN", "program": "dft", "energy_above_hull_meV_per_atom": 66, "magnetic_order": "ferrimagnetic", "kind_of_order_is_decided_in_this_method": false}, "notes_on_the_results": {"notes": ["The plasma frequency is 1.96 eV in the ab plane and 0.59 along c, with a root mean square of 1.63.", "The resistivity times λ is 20.8 × 10⁻¹⁶ Ω m² in the ab plane and 179 along c, with a harmonic mean of 29.4.", "The mean plasma frequency is 1.17 eV for the majority spin and 1.14 eV for the minority spin, which add in squares. In these sums the two spins have 0.21 and 0.38 states per eV and atom, with root-mean-square velocities of 1.77 and 1.29 × 10⁵ m/s. With one relaxation time, the current's spin polarisation is 2%, in favour of the majority spin.", "The remaining notes are on the crystal's structure and ground state.", "The magnetic order is undecided, since the lowest states are too close to rank with confidence.", "A distortion to a lower symmetry strains the crystal by up to 0.2%, which is averaged out in the structure that is given.", "Spin–orbit coupling takes the ground state's density of states at the Fermi level from 0.60 to 0.74 per eV per atom."]}, "run_times": {"this_property": ["r²SCAN single point with band energies, 15 runs (30 atoms, 240 k-points, spin-polarised): from 88 s (bands at 62 k-points) to 7.9 min (bands at 591 k-points) on 16 vCPUs (Intel Xeon), summing to 78 min.", "BoltzTraP2, band interpolation and Boltzmann transport, 4 runs (30 atoms): from 5 s (36 bands, 62 irreducible k-points) to 16 s (37 bands, 1,152 irreducible k-points) on 4 vCPUs (AMD EPYC), summing to 32 s.", "BoltzTraP2, band interpolation and Boltzmann transport (30 atoms, 37 bands, 3,542 irreducible k-points): 43 s on 32 vCPUs (AMD EPYC).", "Together these used 21 vCPU-hours."]}}